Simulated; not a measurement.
{"material": "Cmcm CrB(010) on Fm-3m PrH₂(111)", "family": "joints between two conductors", "design": {"substrate": "PrH2", "film": "CrB", "fit": 1}, "method": "One abrupt interface between two stoichiometric slabs in vacuum, at 0 K, with the film strained to the substrate. Indices are on the axes of each space group's standard setting. Each crystal was relaxed beforehand in r²SCAN+rVV10 in VASP. The learned potential PET-MAD ranked its faces and endings, and with D3 chose the arrangement, and but for magnetic metals and some other magnets set the film's thinning and inner displacements and each slab's far face, which DFT holds as they are. r²SCAN+rVV10 in our DFT code (PAW, 480 eV, dipole correction) relaxed up to 6 Å on each side of the interface, and the same atoms of each slab alone, for up to three pairs of endings. The values are those of the pair with the highest work of separation less the cost of its two cuts, which is the potential's less what the bare slabs gain in DFT.", "check_against_measurements": {"summary": "The works were compared with published values for 30 pairs. The 6 pairs of solid elements, whose values rest on estimated surface energies, were 0.27 J/m² off (root mean square), but the 24 of a metal on a carbide, nitride or boride, mostly measured as liquid drops and then raised by 28% (the median by which the solid metals' calculated surface energies exceed their liquids' measured surface tensions), were 1.3 J/m² too high on average, and their differences hardly beat predicting none (1.15 against 1.26 J/m²). The work functions of 41 faces, nearly all of elements, were 0.31 eV off, and 0.11 eV too low on average. Works between other compounds, and the distance, are unchecked. About a fifth of the library was added after this comparison: most of its magnets, ordered alloys and semimetals, every crystal of over 24 atoms, and those with Pr, Nd or a noble gas.", "properties": {"work of separation": {"bar": "missed, with an error in a change of 1.18 J/m², against a bar of 0.45 and 1.44 for predicting no change", "least_change_taken_as_resolved": "1.45 J/m²"}, "contact potential": {"bar": "missed, with an error in a change of 0.41 eV, against a bar of 0.30 and 0.82 for predicting no change", "least_change_taken_as_resolved": "0.45 eV"}}}, "warnings": ["The 4f electrons of Pr are held in the core, as for a trivalent atom, by pslibrary's PAW files with an added f projector that was set by agreement with VASP.", "Nothing tests how far the two crystals would react in time, or whether this interface could be grown. Other faces, endings or oxygen contents can give very different values."], "caution": "Some of these results are doubtful; see the notes after them.", "substrate": {"formula": "PrH2", "space_group": "Fm-3m", "lattice_lengths_A": [5.542, 5.542, 5.542], "face": "(111)", "cells_in_the_ending": 1, "outer_planes_before_relaxing": "H, Pr at 0.8 Å, H at 1.6 Å", "on_the_relaxed_bare_face": "each element's outermost atom lies at a depth of 0.0 Å for H and 0.9 Å for Pr", "bare_work_function_eV": 2.87}, "film": {"formula": "CrB", "space_group": "Cmcm", "lattice_lengths_A": [2.905, 7.79, 2.899], "face": "(010)", "cells_in_the_ending": 1, "outer_planes_before_relaxing": "Cr, B at 0.6 Å, B at 1.6 Å, Cr at 2.3 Å", "on_the_relaxed_bare_face": "each element's outermost atom lies at a depth of 0.0 Å for Cr and 0.5 Å for B", "note": "The lattice lengths are the unstrained crystal's, and the bare levels the strained film's.", "bare_work_function_eV": 4.41}, "fit": "5 cells of CrB(010) on 3 of PrH₂(111), with [101] along [10-1], in 39.9 Å² and 96 atoms; the film is strained by −0.8% and −4.5% in the plane and +1.5% along its normal", "values": {"work_of_separation_J_per_m2": 2.63, "shortest_distance_across_A": 1.65, "contact_potential_eV": 1.54}, "standard_errors": {}, "definitions": {"work_of_separation_J_per_m2": "The energy to part the interface into two relaxed slabs, with the film still strained.", "shortest_distance_across_A": "The shortest distance between an atom of the substrate and one of the film.", "contact_potential_eV": "The film's work function less the substrate's, on the bare faces that join."}, "search": ["the learned potential PET-MAD, with D3's dispersion, relaxed 32 placings of 2 pairs of endings, and has a work of separation of 2.78 J/m² for this one", "PrH₂ ends, before relaxing and in one cell of its face, in H, Pr at 0.8 Å, H at 1.6 Å", "CrB ends, before relaxing and in one cell of its face, in Cr, B at 0.6 Å, B at 1.6 Å, Cr at 2.3 Å", "the potential has no spin, and was given La in place of Pr"], "other_endings": [], "bonding": "shortest distance across 1.65 Å (Cr–H, the film's atom first); contacts within 1.17 times their covalent radii and 0.7 Å of both atoms' shortest: Cr–H 7.5 per nm² at 1.65–1.75 Å, Cr–Pr 5.0 per nm² at 2.71–2.85 Å, B–Pr 5.0 per nm² at 3.04–3.12 Å", "structure": {"cell_A": [[3.918, 0.0, 0.0], [-1.959, 10.18, 0.0], [0.0, 0.0, 38.4]], "symbols": "H Pr H H Pr H H Pr H H Pr H H Pr H H Pr H H Pr H H Pr H H Pr H H Pr H H Pr H H Pr H Cr B B Cr Cr B B Cr Cr B B Cr Cr B B Cr Cr B B Cr Cr B B Cr Cr B B Cr Cr B B Cr Cr B B Cr Cr B B Cr Cr B B Cr Cr B B Cr Cr B B Cr Cr B B Cr Cr B B Cr", "substrate_atoms": 36, "positions_from_the_learned_potential_A": [[-0.0, 2.26, 7.57], [1.96, 10.18, 8.51], [1.95, 1.13, 9.29], [3.92, 0.0, 10.85], [1.96, 1.13, 11.73], [0.0, 2.26, 12.59], [1.96, 1.12, 14.19], [0.01, 2.24, 15.03], [-1.96, 10.17, 16.02], [0.01, 2.23, 17.43], [0.02, 0.01, 18.51], [1.97, 1.35, 19.09], [1.96, 5.66, 7.57], [1.96, 3.39, 8.51], [-0.01, 4.52, 9.29], [1.96, 3.39, 10.85], [0.0, 4.52, 11.73], [1.96, 5.66, 12.59], [0.0, 4.5, 14.17], [1.96, 5.66, 14.97], [1.96, 3.39, 15.8], [1.96, 5.7, 17.27], [1.97, 3.5, 18.28], [0.01, 4.27, 19.13], [-0.0, 9.05, 7.57], [-0.0, 6.78, 8.51], [1.95, 7.91, 9.29], [-0.0, 6.79, 10.85], [1.96, 7.92, 11.73], [0.0, 9.05, 12.59], [1.96, 7.95, 14.19], [0.01, 9.06, 15.07], [-0.0, 6.79, 15.82], [0.01, 8.98, 17.51], [-0.0, 6.61, 18.36], [1.96, 5.75, 19.17], [-0.97, 6.89, 30.83], [0.99, 6.89, 30.37], [1.96, 7.91, 29.28], [0.0, 7.91, 28.61], [1.96, 7.91, 27.0], [0.0, 7.91, 26.35], [0.98, 8.93, 25.33], [0.99, 6.89, 24.69], [-0.97, 6.88, 23.09], [0.99, 6.89, 22.42], [1.98, 7.9, 21.38], [0.01, 7.97, 20.87], [0.99, 0.78, 30.83], [2.94, 0.78, 30.37], [0.01, 1.8, 29.28], [1.96, 1.8, 28.61], [0.01, 1.8, 27.0], [1.96, 1.8, 26.35], [2.94, 2.82, 25.33], [2.94, 0.79, 24.69], [0.98, 0.8, 23.08], [2.93, 0.8, 22.42], [-0.0, 1.81, 21.35], [1.96, 1.75, 20.78], [0.99, 8.93, 30.83], [-0.97, 8.93, 30.37], [0.01, 9.95, 29.28], [1.96, 9.95, 28.61], [0.01, 9.95, 27.0], [1.96, 9.95, 26.35], [0.98, 0.78, 25.33], [-0.97, 8.93, 24.7], [0.99, 8.93, 23.1], [-0.97, 8.92, 22.46], [0.0, 9.95, 21.39], [1.96, 9.91, 20.91], [0.99, 4.86, 30.83], [2.94, 4.85, 30.37], [0.01, 5.87, 29.28], [1.96, 5.88, 28.61], [0.01, 5.87, 27.0], [1.96, 5.87, 26.35], [-0.97, 6.89, 25.33], [2.94, 4.85, 24.68], [0.99, 4.85, 23.05], [2.95, 4.85, 22.38], [-0.0, 5.91, 21.34], [1.96, 5.88, 20.82], [2.94, 2.82, 30.83], [0.99, 2.82, 30.37], [1.96, 3.84, 29.28], [0.0, 3.84, 28.61], [1.96, 3.84, 27.0], [0.0, 3.84, 26.35], [0.98, 4.86, 25.33], [0.99, 2.82, 24.68], [2.95, 2.83, 23.06], [0.99, 2.82, 22.37], [1.98, 3.82, 21.31], [0.02, 3.87, 20.78]], "relaxed_positions_A": [[-0.0, 2.26, 7.57], [1.96, 10.18, 8.51], [1.95, 1.13, 9.29], [3.92, 0.0, 10.85], [1.96, 1.13, 11.73], [0.0, 2.26, 12.59], [1.96, 1.13, 14.14], [-0.0, 2.26, 14.96], [-1.96, 10.2, 15.8], [0.01, 2.33, 17.33], [-0.01, 0.16, 18.21], [1.95, 1.36, 18.99], [1.96, 5.66, 7.57], [1.96, 3.39, 8.51], [-0.01, 4.52, 9.29], [1.96, 3.39, 10.85], [0.0, 4.52, 11.73], [1.96, 5.66, 12.59], [-0.0, 4.53, 14.13], [1.96, 5.68, 14.95], [1.96, 3.42, 15.74], [1.95, 5.72, 17.22], [1.97, 3.52, 18.18], [0.01, 4.25, 19.03], [-0.0, 9.05, 7.57], [-0.0, 6.78, 8.51], [1.95, 7.91, 9.29], [-0.0, 6.79, 10.85], [1.96, 7.92, 11.73], [0.0, 9.05, 12.59], [1.96, 7.95, 14.14], [-0.01, 9.06, 15.02], [-0.01, 6.81, 15.76], [-0.01, 9.06, 17.46], [-0.01, 6.66, 18.26], [1.95, 5.84, 19.12], [-0.97, 6.82, 30.78], [0.99, 6.82, 30.32], [1.97, 7.84, 29.23], [0.01, 7.84, 28.55], [1.97, 7.84, 26.95], [0.01, 7.84, 26.3], [0.99, 8.86, 25.28], [0.99, 6.82, 24.63], [-0.97, 6.8, 23.03], [0.99, 6.81, 22.35], [1.98, 7.82, 21.32], [0.02, 7.89, 20.83], [0.99, 0.71, 30.78], [2.95, 0.71, 30.32], [0.01, 1.73, 29.23], [1.97, 1.73, 28.55], [0.01, 1.73, 26.95], [1.97, 1.73, 26.3], [2.95, 2.75, 25.28], [2.95, 0.72, 24.62], [0.99, 0.74, 23.02], [2.94, 0.73, 22.34], [0.0, 1.73, 21.23], [1.96, 1.67, 20.71], [0.99, 8.86, 30.78], [-0.97, 8.86, 30.32], [0.01, 9.88, 29.23], [1.97, 9.88, 28.55], [0.01, 9.88, 26.95], [1.97, 9.88, 26.3], [0.99, 0.71, 25.28], [-0.97, 8.86, 24.63], [0.99, 8.86, 23.05], [-0.96, 8.85, 22.4], [0.0, 9.88, 21.32], [1.96, 9.82, 20.87], [0.99, 4.78, 30.78], [2.95, 4.78, 30.32], [0.01, 5.8, 29.23], [1.97, 5.8, 28.55], [0.01, 5.8, 26.95], [1.97, 5.8, 26.3], [-0.97, 6.82, 25.28], [2.95, 4.78, 24.61], [0.99, 4.77, 22.99], [2.95, 4.78, 22.29], [0.0, 5.83, 21.26], [1.96, 5.82, 20.77], [2.95, 2.75, 30.78], [0.99, 2.75, 30.32], [1.97, 3.77, 29.23], [0.01, 3.77, 28.55], [1.97, 3.77, 26.95], [0.01, 3.77, 26.3], [0.99, 4.78, 25.28], [0.99, 2.75, 24.61], [2.95, 2.76, 22.99], [0.99, 2.74, 22.27], [1.98, 3.75, 21.21], [0.01, 3.8, 20.7]], "largest_force_eV_per_A": 0.069}, "notes_on_the_results": {"warnings": ["The joined cell has rearranged, moving an atom of H in PrH₂ by 2.1 Å, and another search could end elsewhere."]}, "run_times": ["structure search with the learned potential PET-MAD and D3 (96 atoms): 141 s on 16 vCPUs (AMD EPYC).", "r²SCAN+rVV10 relaxation of a slab in our DFT code, 3 runs (36 to 96 atoms): 55 to 290 s each on 16 vCPUs (Intel Xeon).", "r²SCAN+rVV10 single point of a slab in our DFT code, 3 runs (36 to 96 atoms): 14 to 256 s each on 16 vCPUs (AMD EPYC, Intel Xeon)."]}